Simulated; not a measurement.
{"formula": "La2NiIr", "space_group": "Amm2", "property": "plasma frequency and Fermi velocity", "method": {"name": "r²SCAN", "program": "The DFT code and BoltzTraP2 26.3.1", "known_error": "In our tests on 28 metals, its plasma frequencies missed the measured ones by 13% in the median and were mostly too high, most of all in the magnets Fe and FeSn, at 1.7 and 2.6 times the measured."}, "notes": ["BoltzTraP2 interpolated the bands from 342 irreducible k-points. The sums over the Fermi surface are at 300 K, without spin–orbit coupling. The plasma frequency is Drude's, unscreened. All electrons are taken to have one mean free path λ, which isn't calculated. Correlations that make electrons heavier are left out."], "caution": "The crystal's structure or ground state is in some doubt; see the notes after the results.", "structure": {"cell": {"a": 4.217, "b": 3.992, "c": 11.119}, "sites": [["La", "2a", 0, 0, 0], ["La", "2b", 0.5, 0, 0.2742], ["Ni", "2a", 0, 0, 0.7141], ["Ir", "2b", 0.5, 0, 0.5583]], "relaxed_in": "r²SCAN", "starting_structure": "a calculated one, made by putting other elements into a structure from the Materials Project or the Crystallography Open Database and relaxing it with the learned potential PET-OMat"}, "values": {"plasma_frequency_eV": 4.45, "rms_fermi_velocity_1e5_m_per_s": 5.5, "resistivity_times_mean_free_path_1e-16_ohm_m2": 14.1, "lowest_plasma_frequency_eV": 3.73, "highest_plasma_frequency_eV": 4.92, "resistivity_times_mean_free_path_along_best_axis_1e-16_ohm_m2": 11.8, "resistivity_times_mean_free_path_along_worst_axis_1e-16_ohm_m2": 19.8}, "ground_state": {"method": "r²SCAN", "program": "dft", "energy_above_hull_meV_per_atom": 27, "magnetic_order": "none"}, "notes_on_the_results": {"notes": ["The plasma frequency is 4.92 eV along a, 4.60 along b and 3.73 along c, with a root mean square of 4.45. On their own k-mesh, these sums have 0.59 states per eV and atom at the Fermi level.", "The resistivity times λ is 11.8 × 10⁻¹⁶ Ω m² along a, 12.8 along b and 19.8 along c, with a harmonic mean of 14.1.", "The remaining notes are on the crystal's structure and ground state.", "Another structure of this formula, one from OQMD in space group P2_1/m, lies 14 meV per atom below the crystal."]}, "run_times": {"this_property": ["r²SCAN single point with band energies, 3 runs (4 atoms, 480 k-points): from 23 s (bands at 156 k-points) to 30 s (bands at 320 k-points) on 4 vCPUs (AMD EPYC), summing to 80 s.", "BoltzTraP2, band interpolation and Boltzmann transport, 2 runs (4 atoms, 4 bands): 4 s (156 irreducible k-points) and 5 s (342 irreducible k-points) on 4 vCPUs (AMD EPYC).", "Together these used 5.9 vCPU-minutes."]}}